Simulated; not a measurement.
{"formula": "AgCuHgGeSe4", "space_group": "I-4", "property": "Seebeck coefficient against doping and temperature", "of": {"carriers": "electrons"}, "method": {"name": "Boltzmann equation at a constant relaxation time, on HSE06's bands with spin–orbit coupling, as our own script fitted them to its levels and r²SCAN's", "program": "The DFT code and BoltzTraP2 26.3.1", "known_error": "In our tests on five undoped semimetals at 300 K, it had the wrong sign in two, and missed the measured coefficients by 8 to 79 μV/K, while it gave another, Fe₂VAl, a false gap of about 1 eV. In later tests with the DFT code on ScAs and WSi₂, whose bands overlap by over 1 eV, it had the right signs, and missed their small coefficients by up to 7 μV/K. In our tests on 16 doped crystals with gaps under 1 eV in r²SCAN, it missed 66 measured coefficients by 20 μV/K in the median, and nine in ten by under 70."}, "notes": ["BoltzTraP2 interpolated the bands from 227 k-points that symmetry leaves distinct, and misses further points near the edges by about 1 meV.", "The undoped values hang on the gap, and the coefficient above all on the assumption that electrons and holes have the same relaxation time. At 300 K they hold only for a perfect crystal, since a real one's defects can outnumber so few carriers.", "Each mass is that of one parabolic band with as many electrons and the same conductivity or Seebeck coefficient. Those are of the electrons alone, and count the undoped crystal's own among them.", "The values without an axis are for grains of all orientations side by side.", "While one sign of carrier conducts, the coefficient depends on how the relaxation time changes with energy, and not on its length. The second set of values has scattering in proportion to the density of states, which in doped crystals missed measurements by more, nearly always falling short, and sometimes had the wrong sign.", "Doping only moves the Fermi level in the static crystal's bands, which is crude at 10²¹ per cm³. Phonon drag and polarons are left out, and whether the crystal can be so doped or so heated isn't calculated.", "The remaining notes are on the crystal's structure and ground state.", "r²SCAN+rVV10 puts Cu's and Ag's filled d levels too high, so such a compound's gap is typically 0.6 to 1.1 eV too narrow, and can close."], "caution": "Some of these results are doubtful; see the notes after them.", "structure": {"cell": {"a": 5.894, "c": 11.236}, "sites": [["Ag", "2a", 0, 0, 0], ["Cu", "2b", 0, 0, 0.5], ["Hg", "2c", 0, 0.5, 0.25], ["Ge", "2d", 0, 0.5, 0.75], ["Se", "8g", 0.2117, 0.2559, 0.6209]], "relaxed_in": "r²SCAN+rVV10", "starting_structure": "a calculated one from the Open Quantum Materials Database"}, "values": {"seebeck_coefficient_microvolt_per_K": null}, "ground_state": {"method": "r²SCAN+rVV10", "program": "dft", "energy_above_hull_meV_per_atom": 12, "magnetic_order": "none"}, "notes_on_the_results": {"notes": ["The fit to HSE06's levels misses by more than our check allows. So the figures are only a guide, and aren't counted as this crystal's values.", "The bands are r²SCAN's, corrected by a fit to HSE06's own levels at 59 k-points. Near the edges the fit misses a point that is left out of it by about 40 meV, on average.", "The bands have a gap of 0.38 eV, against next to no gap or overlap in r²SCAN with spin–orbit coupling. HSE06 was made self-consistent on a thin k-mesh, which can widen a narrow gap by about 0.05 eV.", "Within 0.3 eV of their bottom, the conduction bands have minima at Γ (one valley). Near the valence band's top the fit misses one of HSE06's own levels by 107 meV.", "If the real crystal has a gap, even HSE06 may leave it too narrow or closed, since the structure was relaxed without one, which can move the bonds that set it.", "The undoped crystal's own electrons and holes change the coefficient by 10 μV/K or more up to 10¹⁸ per cm³ at 600 K and up to 10¹⁸ at 900 K, and the second set's often at heavier doping and lower temperature too. Those values hang on the gap, and on giving electrons and holes the same relaxation time.", "A null Seebeck coefficient at one doping is where the Fermi level would lie over 0.5 eV beyond the gap, which wasn't calculated.", "The highest power factor is sought among the dopings of 10¹⁷ to 10²¹ per cm³ that give the coefficient the carriers' own sign, and leave the Fermi level within 0.5 eV of the gap. At 600 and 900 K it is still rising at one of those limits. At 600 and 900 K its coefficient is under 100 μV/K in size, so the carriers' own conduction of heat would leave a poor thermoelectric."]}, "run_times": {"this_property": ["r²SCAN single point, 2 runs (8 atoms): 29 s (432 k-points) and 31 s (4×4×4 k-mesh) on 4 vCPUs (AMD EPYC).", "r²SCAN single point with band energies, 2 runs (8 atoms, 245 k-points): 14 s (bands at 150 k-points) and 39 s (bands at 542 k-points) on 16 vCPUs (AMD EPYC).", "r²SCAN single point with band energies (8 atoms, 245 k-points, bands at 3 k-points): 27 s on 4 vCPUs (AMD EPYC).", "r²SCAN+SOC single point with band energies, 8 runs (8 atoms, 245 k-points): from 25 s (bands at 6 k-points) to 46 s (bands at 66 k-points) on 16 vCPUs (AMD EPYC), summing to 4.8 min.", "Gaussian-process model of a hybrid's correction to the bands, 5 runs: 1 to 2 s each on 4 vCPUs (AMD EPYC), summing to 6 s.", "HSE06+SOC single point with band energies, 4 runs (8 atoms, 16 k-points, light settings): from 2.4 min (bands at 12 k-points) to 3.9 min (bands at 18 k-points) on 16 vCPUs (AMD EPYC), summing to 11 min.", "BoltzTraP2, band interpolation and Boltzmann transport (8 atoms, 8 bands, 227 irreducible k-points): 7 s on 4 vCPUs (AMD EPYC).", "BoltzTraP2, band interpolation and search for valleys (8 atoms, 8 bands, 227 irreducible k-points): 8 s on 4 vCPUs (AMD EPYC).", "Together these used 4.7 vCPU-hours."]}}